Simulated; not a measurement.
{"formula": "NdNiIn4", "space_group": "Cmcm", "property": "Bader charges", "method": {"name": "r²SCAN, with Bader's analysis of the density", "program": "our DFT code", "known_error": "In our tests on ten compounds of lanthanides with 4f in the core, our DFT code's charge on the lanthanide was 0.03 to 0.08 e higher than VASP's, and no other element's differed by more."}, "notes": ["Sites are numbered by element in the order of the structure's list, and are given only where an element's atoms differ by 0.05 e or more.", "A Bader charge is not an oxidation state: in a salt it's usually smaller, and in an alloy it also counts how the atoms share the space.", "Our own script averages the atoms' charges, and gives any maximum of the density on a bond between two like atoms of a non-metal or metalloid to those atoms.", "Electrons between the atoms, as in an electride, count as an atom's unless the density has a maximum there.", "The remaining notes are on the crystal's structure and ground state.", "Nd is calculated as trivalent, with its 4f electrons held in the core, so their moment and levels are left out. Its PAW file is pslibrary's, regenerated with an added f projector that was set by agreement with VASP."], "values": {"mean_charges_e": {"Nd": 1.39, "Ni": -0.67, "In": -0.18}, "charges_of_unlike_sites_e": {"In1": -0.37, "In2": -0.19, "In3": -0.08}, "mean_basin_volumes_Å3": {"Nd": 22.2, "Ni": 16.4, "In": 23.9}}, "structure": {"cell": {"a": 4.442, "b": 16.765, "c": 7.217}, "sites": [["Nd", "4c", 0, 0.3826, 0.25], ["Ni", "4c", 0, 0.726, 0.25], ["In", "4a", 0, 0, 0], ["In", "4c", 0, 0.5753, 0.25], ["In", "8f", 0, 0.189, 0.0482]], "relaxed_in": "r²SCAN", "starting_structure": "a calculated one from the Materials Project"}, "ground_state": {"method": "r²SCAN", "program": "our DFT code", "energy_above_hull_meV_per_atom": 3, "magnetic_order_without_4f_moments": "none"}, "run_times": {"this_property": ["Our DFT code, r²SCAN single point with Bader charges (12 atoms, 360 k-points): 21 s on 16 vCPUs (AMD EPYC)."]}}